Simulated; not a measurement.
{"formula": "Nb3C2S", "space_group": "P6_3/mmc", "property": "plasma frequency and Fermi velocity", "method": {"name": "r²SCAN", "program": "The DFT code and BoltzTraP2 26.3.1", "known_error": "In our tests on 28 metals, its plasma frequencies missed the measured ones by 13% in the median and were mostly too high, most of all in the magnets Fe and FeSn, at 1.7 and 2.6 times the measured."}, "notes": ["BoltzTraP2 interpolated the bands from 805 irreducible k-points. The sums over the Fermi surface are at 300 K, without spin–orbit coupling. The plasma frequency is Drude's, unscreened. All electrons are taken to have one mean free path λ, which isn't calculated. Correlations that make electrons heavier are left out."], "values": {"plasma_frequency_eV": 4.6, "rms_fermi_velocity_1e5_m_per_s": 5.28, "resistivity_times_mean_free_path_1e-16_ohm_m2": 13.3}, "structure": {"cell": {"a": 3.194, "c": 17.262}, "sites": [["Nb", "2a", 0, 0, 0], ["Nb", "4f", "1/3", "2/3", 0.1459], ["C", "4f", "1/3", "2/3", 0.575], ["S", "2b", 0, 0, 0.25]], "relaxed_in": "r²SCAN", "starting_structure": "a calculated one from the Open Quantum Materials Database"}, "ground_state": {"method": "r²SCAN", "program": "dft", "energy_above_hull_meV_per_atom": 69, "magnetic_order": "none"}, "notes_on_the_results": {"notes": ["On their own k-mesh, these sums have 0.37 states per eV and atom at the Fermi level.", "The resistivity times λ is 13.6 × 10⁻¹⁶ Ω m² in the ab plane and 12.9 along c, with a harmonic mean of 13.3."]}, "run_times": {"this_property": ["r²SCAN single point with band energies (12 atoms, 432 k-points, bands at 54 k-points): 12 s on 4 vCPUs (AMD EPYC).", "r²SCAN single point with band energies, 6 runs (12 atoms, 432 k-points): from 9 s to 15 s (both of those: bands at 320 k-points) on 16 vCPUs, summing to 73 s.", "BoltzTraP2, band interpolation and Boltzmann transport, 4 runs (12 atoms, 10 bands): from 7 s (54 irreducible k-points) to 13 s (805 irreducible k-points) on 4 vCPUs (Intel Xeon), summing to 37 s.", "Together these used 23 vCPU-minutes."]}}